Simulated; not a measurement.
{"formula": "TlZnAlF6", "space_group": "Imma", "property": "refractive index and optical absorption", "method": {"name": "r²SCAN by independent particles, moved to HSE06's gap, without excitons, local fields, phonons or spin–orbit coupling", "program": "dft", "known_error": "In our tests on 54 crystals with direct gaps over 1.2 eV, it missed the refractive index measured below the gap by 3% on average, while Abbe numbers were about a quarter too high, and absorption near the edge was often only half the measured."}, "notes": ["If p, d or f levels of Tl form a band edge, spin–orbit coupling mixes them, which can brighten a weak or forbidden transition, though not one that parity forbids, and can shrink the spread between polarisations.", "The onsets share the error of HSE06's gap. In our tests on ten halides of Tl or Pb, HSE06 without spin–orbit coupling missed the measured gap by 0.3 eV on average, either way.", "In our tests on five halides of Tl or Pb, HSE06's gap with the coupling was 0.4 to 1.0 eV narrower than the measured one.", "Coordinates of k are in the reciprocal axes of the conventional cell.", "The remaining notes are on the crystal's structure and ground state.", "Without spin–orbit coupling, the gap in r²SCAN of a halide of Tl or Pb is typically about 10% too narrow.", "With spin–orbit coupling a gap in r²SCAN is usually too narrow, so it needn't be nearer the real one than the gap without."], "caution": "Some of these results are doubtful; see the notes after them.", "structure": {"cell": {"a": 7.049, "b": 7.113, "c": 10.027}, "sites": [["Tl", "4e", 0, 0.25, 0.6374], ["Zn", "4a", 0, 0, 0], ["Al", "4c", 0.25, 0.25, 0.25], ["F", "4e", 0, 0.25, 0.2928], ["F", "4e", 0, 0.25, 0.9104], ["F", "16j", 0.2133, 0.0703, 0.1274]], "relaxed_in": "r²SCAN", "starting_structure": "a calculated one from the Alexandria database"}, "values": {"refractive_index_at_long_wavelengths": 1.55, "electronic_permittivity": 2.41, "refractive_index_at_589_nm": 1.57, "refractive_index_at_589_nm_by_polarisation": {"along a": 1.57, "along b": 1.56, "along c": 1.57}, "birefringence_at_long_wavelengths": 0.009, "birefringence_at_589_nm": 0.01, "abbe_number": 57, "onset_of_direct_absorption_at_1_per_μm_eV": 7.07, "onset_above_band_gap_eV": 0.37, "onset_of_direct_absorption_at_10_per_μm_eV": 7.46, "direct_absorption_at_589_nm_per_μm": 0, "efficiency_of_an_ideal_solar_cell_0.5_μm_thick_by_direct_absorption_percent": 0.0}, "ground_state": {"method": "r²SCAN", "program": "dft", "energy_above_hull_meV_per_atom": 8, "magnetic_order": "none"}, "notes_on_the_results": {"notes": ["Every transition is moved up by 1.48 eV, which makes the least direct gap 6.77 eV, as in HSE06. The band gap in HSE06 is 6.70 eV, and without phonons nothing is absorbed between the two.", "The transition across r²SCAN's least direct gap, at a point near k = (0.64, 0, 0.21), is forbidden or nearly so: its Kane energy 2|p|²/m is under 0.01 eV. The first transition at that point whose mean Kane energy is 1 eV or more lies 0.92 eV higher.", "Direct absorption that is under 1 per μm, but can still matter in a thick piece, begins at the least direct gap of 6.77 eV.", "Some polarisation reaches 1 per μm at 6.97 eV, and at 7.17 eV all of them do, a spread of 0.19 eV. By axis, it is first reached at 7.09 eV along a, 7.17 eV along b and 6.97 eV along c.", "Up to 14 eV, the mean ε₂, smoothed by 0.1 eV, has peaks of 2.9 at 8.8 eV and 3.0 at 10.2 eV.", "Spin–orbit coupling, which is left out, narrows the least direct gap by 0.30 eV, and may move the onsets by as much.", "The remaining notes are on the crystal's structure and ground state.", "The crystal lies 8 meV per atom above another structure of this formula, one built by analogy with a form of CsZnAlF₆, in space group Pnma."]}, "run_times": {"this_property": ["HSE06 single point with band energies (18 atoms, 3×3×3 k-mesh, bands at 6 k-points): 26 s on 16 vCPUs (Intel Xeon).", "r²SCAN single point with independent-particle optics (18 atoms, 72 k-points, 36-point k-mesh for the optics, 125 bands, k·p interpolation between the k-points): 92 s on 4 vCPUs (Intel Xeon).", "r²SCAN single point with independent-particle optics (18 atoms, 72 k-points, 1 k-point for the optics, 35 empty bands): 27 s on 4 vCPUs (Intel Xeon).", "Together these used 15 vCPU-minutes."]}}